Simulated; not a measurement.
{"formula": "YRh2Ga", "space_group": "Fm-3m", "property": "plasma frequency and Fermi velocity", "method": {"name": "r²SCAN", "program": "Our DFT code and BoltzTraP2 26.3.1", "known_error": "In our tests on 28 metals, its plasma frequencies missed the measured ones by 13% in the median and were mostly too high, most of all in the magnets Fe and FeSn, at 1.7 and 2.6 times the measured."}, "notes": ["BoltzTraP2 interpolated the bands from 256 irreducible k-points. The sums over the Fermi surface are at 300 K, without spin–orbit coupling. The plasma frequency is Drude's, unscreened. All electrons are taken to have one mean free path λ, which isn't calculated. Correlations that make electrons heavier are left out."], "structure": {"cell": {"a": 6.411}, "sites": [["Y", "4a", 0, 0, 0], ["Rh", "8c", 0.25, 0.25, 0.25], ["Ga", "4b", 0.5, 0.5, 0.5]], "relaxed_in": "r²SCAN", "starting_structure": "a calculated one from the Materials Project"}, "values": {"plasma_frequency_eV": 2.66, "rms_fermi_velocity_1e5_m_per_s": 5.39, "resistivity_times_mean_free_path_1e-16_ohm_m2": 42.6}, "ground_state": {"method": "r²SCAN", "program": "our DFT code", "energy_above_hull_meV_per_atom": 59, "magnetic_order": "none"}, "repeats": [{"of": "a sum over the Fermi surface", "report": ["Fermi surface at 300 K, on the structure that our DFT code relaxed, by BoltzTraP2 on VASP's bands in r²SCAN without spin–orbit coupling.", "The plasma frequency is 2.66 eV in all directions. The root-mean-square velocity is 5.42 × 10⁵ m/s. On its own k-mesh and at 300 K, this sum has 0.15 states per eV and atom at the Fermi level.", "With one mean free path for all electrons, the resistivity times that path is 42.8 × 10⁻¹⁶ Ω m² in all directions.", "Each run chooses its own uniform k-mesh, which here has 8,000 points, so part of any difference from another run may be the mesh's."], "run_times": {"this_calculation": ["BoltzTraP2, band interpolation and Boltzmann transport, 3 runs (4 atoms, 3 bands): from 8 s (256 irreducible k-points) to 10 s (47 irreducible k-points) on 4 vCPUs (AMD EPYC), summing to 27 s."]}}], "notes_on_the_results": {"notes": ["On their own k-mesh, these sums have 0.15 states per eV and atom at the Fermi level.", "The remaining notes are on the crystal's structure and ground state.", "The crystal lies 59 meV per atom above another structure of this formula, one from Alexandria in space group R-3m."]}, "run_times": {"this_property": ["Our DFT code, r²SCAN single point with band energies, 5 runs (4 atoms, 9×9×9 k-mesh): from 5 s (bands at 47 k-points) to 13 s (bands at 320 k-points) on 4 vCPUs (Intel Xeon), summing to 47 s.", "BoltzTraP2, band interpolation and Boltzmann transport, 3 runs (4 atoms, 3 bands): from 9 s (47 irreducible k-points) to 10 s (256 irreducible k-points) on 4 vCPUs (AMD EPYC), summing to 28 s.", "Together these used 5.0 vCPU-minutes."]}}